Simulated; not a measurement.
{"formula": "CoS2", "space_group": "Pa-3", "property": "relaxed structure and ground state", "method": {"name": "r²SCAN+D4", "program": "dft", "in_general": "The crystal is relaxed with density functional theory in a plane-wave PAW code, using r²SCAN+D4, with spin. That is r²SCAN, a meta-GGA functional, with the D4 correction for dispersion forces. DFT starts from a learned potential's guess (PET-MAD or PET-OMat) where that lies near the starting structure, and from the starting structure too where the guess goes far. A few collinear magnetic orders are tried wherever a moment survives, and the relaxation keeps the starting symmetry unless such an order lowers it. All this is at 0 K, for perfectly ordered crystals, without zero-point energy, spin–orbit coupling or a Hubbard U. D4 adds an attraction between pairs of atoms, whose strength goes by their elements, their numbers of neighbours and their estimated charges, and a term for triples. For many elements the pairs' strength can change abruptly with the number of neighbours, which put steps of up to 40 meV per atom in the energies of their measured crystals as we scaled the cells. Such steps turned up with Be, Na, Mg, K, Ca, Cr, Mn, Fe, Co, Ni, Rb, Sr, Tc, Ru, Pd, In, Sn, Cs, Ba, Eu, Re, Os, Tl and Pb, though seldom with some of them. Smaller ones, of up to about 7 meV per atom, also turned up with some of the other elements, most often Mo and W.", "caveats": ["The ground state's runs didn't search the filling of the open d or f shell, so a state of lower energy, perhaps with a gap, may have been missed."]}, "notes": ["The Co ions lie on a symmetry axis with their d level partly filled, and no run started from a Jahn–Teller distortion that alternates from ion to ion. So r²SCAN+D4 could have missed a gap that needs such a distortion, or an order of the orbitals or charges.", "The dispersion term of r²SCAN+D4 can change abruptly with an atom's number of neighbours. As we scaled measured crystals' cells, this put steps of up to 9 meV per atom in the energies of some with Co. We didn't check this crystal or its elements' references for such a step. One could make its cell and energy wrong."], "structure": {"cell": {"a": 5.504}, "sites": [["Co", "4a", 0, 0, 0], ["S", "8c", 0.3901, 0.3901, 0.3901]], "relaxed_in": "r²SCAN+D4", "starting_structure": "a measured one from the Crystallography Open Database", "before_relaxation": {"space_group": "Pa-3", "cell": {"a": 5.538}, "sites": [["Co", "4a", 0, 0, 0], ["S", "8c", 0.3899, 0.3899, 0.3899]]}}, "values": {"volume_Å3_per_atom": 13.89, "density_g_per_cm3": 4.9, "formation_energy_eV_per_atom": -0.506, "band_gap_eV": 0.0, "magnetic_order": "ferromagnetic", "net_spin_moment_μB_per_formula_unit": 1.0, "largest_atomic_spin_moment_μB": 1.04}, "measured": ["Measured at an unlisted temperature: a = 5.538 Å (Nowack et al., Acta Crystallographica B, 1991; COD 9007682). The relaxed volume is 1.8% smaller. In the measured cell, the relaxed fractional coordinates put every atom within 0.01 Å of its measured place."], "notes_on_the_results": {"notes": ["Relaxed CoS₂: space group Pa-3, 12 atoms in the primitive cell, 13.89 Å³ per atom, 4.90 g/cm³", "Neighbours: Co has 6 S at 2.31 Å [CoS₆ octahedron, angles 86 to 94°]. S has 1 S at 2.10 Å and 3 Co at 2.31 Å. The shortest Co–Co distance is 3.89 Å.", "Formation energy: −0.506 eV per atom, from ferromagnetic fcc Co (space group Fm-3m; r²SCAN+D4 puts this form 26 meV per atom lower than hcp Co) and orthorhombic S₈ (space group Fddd).", "Magnetism: ferromagnetic, with a net moment of 1.00 μB per formula unit (μ₀M = 0.280 T). The moments within atomic spheres, whose radii are about 0.4 of each atom's shortest bond and so grow with it, are Co 1.04 μB.", "This is the lowest state found from 13 collinear starts. On the structure relaxed from parallel spins, rougher runs with fewer k-points give the states these energies in meV per Co, by the share of Co–Co pairs that are opposed: parallel, 0; 1/3 at 3.89 Å and 1/3 at 5.50 Å, +57; 1/4 at 3.89 Å and half at 5.50 Å, +58; 2/3 at 3.89 Å and none at 5.50 Å, +89. With each relaxed and with the full k-points, the best other state of short period lies 72 meV per Co higher. An order that turns over less often, as with two layers up and two down, or unevenly, as with one spin in four, lies closer to parallel spins, at +49 meV per Co with the full k-points, but isn't counted as the best other state. At least one more order whose period is longer than the shortest in its direction lies closer too, and isn't counted either. The list leaves out further states, from +96 up.", "Band gap (r²SCAN+D4): none, so it is a metal. The density of states at the Fermi level, averaged over about 0.1 eV, is 0.32 per eV per atom. Its spin polarisation is 100%, in favour of the majority spin. It is a half-metal: the minority spin has a gap of 1.86 eV, with the Fermi level 1.28 eV above the gap's lower edge."]}, "run_times": {"this_calculation": ["r²SCAN+D4 single point, 6 runs (12 atoms): from 10 s (250 k-points, light settings) to 37 s (256 k-points, spin-polarised, light settings) on 4 vCPUs (Intel Xeon), summing to 2.6 min.", "r²SCAN+D4 single point, 13 runs (spin-polarised): from 8 s (24 atoms, 5×5×5 k-mesh, light settings) to 53 s (24 atoms, 294 k-points) on 16 vCPUs, summing to 5.6 min.", "r²SCAN+D4 relaxation, 3 runs (spin-polarised): from 34 s (12 atoms, 250 k-points, 5 steps) to 3.4 min (24 atoms, 144 k-points, 7 steps) on 16 vCPUs (AMD EPYC), summing to 6.0 min.", "r²SCAN+D4 single point with band energies, 2 runs (12 atoms, 9×9×9 k-mesh, spin-polarised): 16 s (bands at 98 k-points) and 17 s (bands at 18 k-points) on 16 vCPUs.", "Together these used 3.4 vCPU-hours."]}}